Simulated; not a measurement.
{"formula": "Y3Fe2Si4", "space_group": "C2/m", "property": "altermagnetism and spin splitting", "method": {"name": "r²SCAN", "program": "dft", "known_error": "Its classing of a given order agreed with a second analysis for all 137 antiferromagnets in our tests, so it is as sure as the calculated order and structure."}, "notes": ["In the calculated order, spins are opposed in half of the Fe–Fe pairs at 3.13 Å and in all at 4.09 Å. The real crystal's pattern can be another.", "The remaining notes are on the crystal's structure and ground state.", "r²SCAN puts the magnetic metals Cr, Fe and Co too low in energy beside many of their compounds, so one that has been made can seem unstable, most of all where that element is among its competing phases.", "r²SCAN can give a metal moments that are too large, or that the real one lacks, and can choose the wrong order."], "caution": "The crystal's structure or ground state is in some doubt; see the notes after the results.", "values": {"is_altermagnet": false, "largest_spin_moment_within_a_sphere_μB": 2.09}, "structure": {"cell": {"a": 10.547, "b": 4.089, "c": 7.991, "beta": 107.6}, "sites": [["Y", "2a", 0, 0, 0], ["Y", "4i", 0.3783, 0, 0.3079], ["Fe", "4i", 0.3159, 0, 0.6491], ["Si", "4i", 0.1055, 0, 0.4095], ["Si", "4i", 0.2809, 0, 0.9252]], "relaxed_in": "r²SCAN", "starting_structure": "a calculated one from the Alexandria database"}, "ground_state": {"method": "r²SCAN", "program": "dft", "energy_above_hull_meV_per_atom": 66, "magnetic_order": "antiferromagnetic"}, "notes_on_the_results": {"notes": ["It isn't an altermagnet, since a translation takes one spin's atoms to the other's, which makes the two spins' bands the same at every k-point. None of the orders that were searched is one.", "The remaining notes are on the crystal's structure and ground state.", "In its magnetic order, a distortion shifts atoms by up to 0.03 Å, which is averaged out in the structure that is given."]}}